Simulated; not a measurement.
{"formula": "K2Cd2Si2O7", "space_group": "P-31m", "property": "refractive index and optical absorption", "method": {"name": "r²SCAN by independent particles, moved to HSE06's gap, without excitons, local fields, phonons or spin–orbit coupling", "program": "dft", "known_error": "In our tests on 54 crystals with direct gaps over 1.2 eV, it missed the refractive index measured below the gap by 3% on average, while Abbe numbers were about a quarter too high, and absorption near the edge was often only half the measured."}, "notes": ["The remaining notes are on the crystal's structure and ground state.", "The gap in r²SCAN is typically 20 to 30% too narrow, by our tests."], "values": {"refractive_index_at_long_wavelengths": 1.73, "electronic_permittivity": 3.0, "refractive_index_at_589_nm": 1.75, "birefringence_at_long_wavelengths": 0.005, "birefringence_at_589_nm": 0.005, "abbe_number": 53, "onset_of_direct_absorption_at_1_per_μm_eV": 5.53, "onset_above_band_gap_eV": 1.14, "onset_of_direct_absorption_at_10_per_μm_eV": 6.13, "direct_absorption_at_589_nm_per_μm": 0, "efficiency_of_an_ideal_solar_cell_0.5_μm_thick_by_direct_absorption_percent": 0.0}, "structure": {"cell": {"a": 5.344, "c": 6.849}, "sites": [["K", "2c", "1/3", "2/3", 0], ["Cd", "2d", "1/3", "2/3", 0.5], ["Si", "2e", 0, 0, 0.2443], ["O", "1a", 0, 0, 0], ["O", "6k", 0.2959, 0, 0.3019]], "relaxed_in": "r²SCAN", "starting_structure": "a calculated one, made by putting other elements into a structure from the Materials Project or the Crystallography Open Database and relaxing it with the learned potential PET-OMat"}, "ground_state": {"method": "r²SCAN", "program": "dft", "energy_above_hull_meV_per_atom": 0, "magnetic_order": "none"}, "notes_on_the_results": {"notes": ["Every transition is moved up by 1.08 eV, which makes the least direct gap 4.78 eV, as in HSE06. The band gap in HSE06 is 4.40 eV, and without phonons nothing is absorbed between the two.", "The transition across r²SCAN's least direct gap, at Γ, is weak: its Kane energy 2|p|²/m is 0.15 eV, as a mean over polarisations (0.22 across c and 0.00 along c). That is summed over the 2 transitions within about 0.03 eV of the lowest. The first transition at that point whose mean Kane energy is 1 eV or more lies 0.82 eV higher.", "Direct absorption that is under 1 per μm, but can still matter in a thick piece, begins at the least direct gap of 4.78 eV.", "The polarisations' onsets lie close together: their spread, from where one reaches 1 per μm to where all do, is 0.01 eV.", "Up to 12 eV, the mean ε₂, smoothed by 0.1 eV, has peaks of 1.7 at 7.4 eV and 3.1 at 9.8 eV.", "The onsets share the error of HSE06's gap. In our tests on crystals other than halides to which it gave 4 to 6 eV, HSE06 missed 14 measured band gaps by 0.4 eV on average, nearly always too narrow, and 28 edges of absorption by as much, either way."]}, "run_times": {"this_property": ["HSE06 single point with band energies (13 atoms, 48 k-points, bands at 2 k-points): 16 s on 16 vCPUs (AMD EPYC).", "r²SCAN single point with independent-particle optics (13 atoms, 108 k-points, 92 bands, k·p interpolation between the k-points): 34 s on 4 vCPUs (AMD EPYC).", "r²SCAN single point with independent-particle optics (13 atoms, 108 k-points, 1 k-point for the optics, 23 empty bands): 11 s on 4 vCPUs (AMD EPYC).", "Together these used 7.3 vCPU-minutes."]}}